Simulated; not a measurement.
{"step": "Al(CH3)* → Al* + CH3*", "face": "Mo(111)", "about": "Part of a network of reactions for the thermal atomic layer deposition of Mo on itself. The slab was cut from the crystal at rev-vdW-DF2's lattice (a = 3.149 Å), and is 9.7 Å thick, with its lowest 50% of atoms held. In rev-vdW-DF2 its surface energy is 8% above that of the lowest face that was tried, (110). In rev-vdW-DF2's tests of this slab with Cl, CO and an adatom, a finer k-mesh than the energies' moved an energy of adsorption by up to 0.03 eV (1.5%), a wider cell (where the site was the same) by 0.010 eV (0.6%), and more held layers by 0.06 eV (3.7%), where the percentages are of those energies' mean size.", "method": "Plane-wave PAW DFT in our DFT code. rev-vdW-DF2 made the structures and vibrations, from starts that learned potentials proposed, and r²SCAN+rVV10, optB88-vdW and RPBE are single points on those structures. optB88-vdW is close kin to rev-vdW-DF2, so their agreement shows little, and RPBE has no dispersion, so it binds large fragments too weakly. A star marks what is adsorbed. Each fragment is alone in its cell on a clean face, where a film that grows is crowded and rough. Energies are electronic, with no zero-point energy unless they say so. The slab is Mo84, with its lowest 42 atoms held, in a cell of 1.20 nm² by 27.5 Å, with a dipole correction. Its k-mesh is 2×2 shifted for structures and 3×3 shifted for energies, which are extrapolated from a Gaussian smearing of 0.2 eV. Each energy had a search for lower electronic states. rev-vdW-DF2's also tested for a magnet, and the other methods have spin only where it found one. Wavenumbers are with the slab held still, so by the reduced mass the stretch of a bond to one of its atoms is too low, by up to about half where that atom is much the lighter. Reactants and products are each at their lowest found, and apart, from runs that aren't among those timed here. Atoms count as bonded within 1.22 times the sum of their covalent radii plus 0.1 Å, and hollows of different stacking aren't told apart.", "search": "The learned potential PET-MAD began 18 scans and 40 guesses with the bonds half made, and refined the lowest, which it also tried at 24 other places. Another learned potential climbed from 32 copies of the lowest tops. DFT tried 2 of the lowest paths, and a lower one may exist. Moves between sites and conformers are taken to be faster than the step. One calculator jumped between all these structures, which is the likely cause of any warning on its trajectory's energy.", "known_errors": ["Against 15 barriers of small molecules on Ru, Rh, Ir and NiAl, derived from measurements (three are those of functionals that match molecular beams, one of them RPBE), the mean absolute error was 0.41 eV (46% of the mean size) in rev-vdW-DF2, 0.50 (55%) in r²SCAN+rVV10, 0.35 (39%) in optB88-vdW and 0.16 (18%) in RPBE. On average rev-vdW-DF2 put the 7 from the gas 0.56 eV (77%) too low, the 5 splittings on the surface 0.29 eV (31%) too low and the 3 recombinations 0.28 eV (22%) too high. In rev-vdW-DF2, 29 differences between them of over 0.2 eV (0.87 on average) were 58% off, and 86% had the right sign. So rev-vdW-DF2 missed our pass mark (0.2 eV and 25%, with differences under 50% off and 85% right in sign). RPBE met it. Trends between faces are barely tested. No measured case had a halogen, a precursor or a large ligand, or was on Mo or a silicide.", "In all 26 whole reactions that were checked against tabulated enthalpies (of metal halides, carbonyls and RuO₄), all four methods put the way from the gaseous precursor to the film too far uphill, by a mean 1.6 to 1.9 eV a molecule (47% to 57% of the mean size). Their spread doesn't show this error, and how it's shared among the steps is unknown.", "A random 162 steps were searched again on PET-MAD alone, about three times as hard and from another seed. In rev-vdW-DF2 its top was over 0.1 eV lower (about 14% of a typical barrier) in 24, and that much higher in 11. Only 10 of the lower ones were converged saddles that lead to the products, and those were at most 0.5 eV lower.", "As a test of the program alone, VASP made r²SCAN+rVV10 single points on the same structures for 1099 steps of smaller fragments without spin. Its barriers differed from our DFT code's by a mean 0.004 eV (0.6% of their mean size), and by at most 0.03."], "outcome": "The top is a saddle that was converged on DFT's forces, with a negative curvature along its mode. DFT relaxations from its two sides gave the structures before and after it. Those could stop at 0.05 eV/Å, so either may be a shelf and no true minimum.", "top_above_the_reactants_eV": {"rev-vdW-DF2": 0.26, "r²SCAN+rVV10": 0.33, "optB88-vdW": 0.21, "RPBE": 0.2, "range": "0.13 eV, 52% of their mean size (0.12 eV without RPBE)"}, "reaction_energy_eV": {"rev-vdW-DF2": -0.21, "r²SCAN+rVV10": -0.26, "optB88-vdW": -0.2, "RPBE": -0.09, "range": "0.17 eV, 89% of their mean size (0.06 eV without RPBE)", "signs": "agree"}, "rates": {"about": "By transition-state theory, at kT/h over the highest in free energy of the top and the two sides, with no tunnelling, diffusion or count of equivalent paths. Where two fragments meet, a constant is per site, and is to be multiplied by both coverages. The adsorbate's atoms vibrate harmonically on a rigid slab, with imaginary modes and those under 50 cm⁻¹ raised to that, which understates the entropy of what is loosely bound.", "°C": [200, 300, 400], "forward": {"rev-vdW-DF2_zero_point_change_to_the_top_eV": -0.02, "rev-vdW-DF2_prefactor_over_the_top_at_300_°C_per_s": "1.6e+13", "log10_rate_constant_per_s": {"rev-vdW-DF2": [10.7, 11.2, 11.5], "r²SCAN+rVV10": [9.9, 10.5, 11.0], "optB88-vdW": [11.2, 11.6, 11.9], "RPBE": [11.3, 11.6, 11.9], "range": [1.4, 1.1, 0.9], "range_without_RPBE": [1.3, 1.1, 0.9]}}, "backward": {"rev-vdW-DF2_zero_point_change_to_the_top_eV": -0.01, "rev-vdW-DF2_prefactor_over_the_top_at_300_°C_per_s": "3.1e+13", "log10_rate_constant_per_s": {"rev-vdW-DF2": [8.6, 9.5, 10.2], "r²SCAN+rVV10": [7.3, 8.5, 9.3], "optB88-vdW": [9.3, 10.1, 10.6], "RPBE": [10.4, 11.0, 11.4], "range": [3.1, 2.5, 2.1], "range_without_RPBE": [2.0, 1.6, 1.3]}}}, "in_rev-vdW-DF2": {"apart": {"Al(CH3)*": "Al to 7 Mo; C to 1 Mo", "Al*": "Al to 7 Mo", "CH3*": "C to 3 Mo"}, "along_the_path": {"before": {"eV_against_the_top_on_the_structures_mesh": -0.26, "parting_Al1–C2_Å": 2.21, "bonded": "Al to 7 Mo; C to 1 Mo"}, "top": {"eV_against_the_top_on_the_structures_mesh": 0.0, "parting_Al1–C2_Å": 3.51, "bonded": "Al to 7 Mo; C to 1 Mo"}, "after": {"eV_against_the_top_on_the_structures_mesh": -0.46, "parting_Al1–C2_Å": 4.34, "bonded": "Al to 7 Mo; C to 2 Mo"}}, "at_the_top": {"bonds_to_the_slab_Å": {"Al1–Mo(s)": [2.61, 2.75, 2.76, 2.79, 3.01, 3.01, 3.02], "C2–Mo(s)": [2.17]}, "own_bonds_Å": {"C2–H3": 1.1, "C2–H4": 1.1, "C2–H5": 1.1}, "bader_charge_e": 0.01, "bader_charges_e": {"Al1": 0.43, "C2": -0.41, "H3": -0.0, "H4": -0.0, "H5": -0.01}, "work_function_eV": {"clean": 4.27, "with_it": 4.39}, "d_band_centre_of_the_bonded_atoms_when_clean_eV": -0.17, "largest_move_of_a_slab_atom_Å": 0.24, "wavenumbers_cm-1": "54i 54 83 193 201 269 417 446 453 1084 1350 1363 2903 2982 2990", "structure_Å": "Al1 0.00 0.00 0.97; C2 3.19 -0.61 2.31; H3 3.12 0.42 2.72; H4 2.49 -1.25 2.87; H5 4.21 -0.97 2.48; Mo(s) 0.06 -0.01 -1.64; Mo(s) -2.48 0.49 -0.68; Mo(s) 1.69 1.88 -0.66; Mo(s) 0.86 -2.37 -0.66; Mo(s) -1.68 -1.96 0.02; Mo(s) -0.83 2.45 0.02; Mo(s) 2.63 -0.52 0.21"}}, "run_times": ["a search for a fragment's poses with the learned potential PET-MAD (89 atoms): 128 s on 16 vCPUs (AMD EPYC).", "a search for a step's saddles with the learned potential PET-MAD (89 atoms): 941 s on 16 vCPUs (AMD EPYC).", "rev-vdW-DF2 search for a saddle and its ends in our DFT code, with the learned potential PET-MAD choosing the steps, 2 runs (89 atoms): 182 to 2,675 s each on 16 vCPUs (Intel Xeon).", "rev-vdW-DF2 relaxation of a slab in our DFT code (84 atoms): 71 s on 16 vCPUs (Intel Xeon).", "rev-vdW-DF2 single point on a slab in our DFT code, with a search for lower electronic states, 3 runs (84 to 89 atoms): 73 to 595 s each on 16 vCPUs (AMD EPYC, Intel Xeon).", "r²SCAN+rVV10 single point on a slab in our DFT code, with a search for lower electronic states, 2 runs (84 to 89 atoms): 220 to 510 s each on 16 vCPUs (AMD EPYC, Intel Xeon).", "optB88-vdW single point on a slab in our DFT code, with a search for lower electronic states, 2 runs (84 to 89 atoms): 70 to 96 s each on 16 vCPUs (AMD EPYC).", "RPBE single point on a slab in our DFT code, with a search for lower electronic states, 2 runs (84 to 89 atoms): 80 to 231 s each on 16 vCPUs (AMD EPYC, Intel Xeon).", "searches for saddles and their ends with a learned potential, and not DFT (89 atoms): 31 s on one shared H100.", "rev-vdW-DF2 force constants of an adsorbate by finite differences in our DFT code (89 atoms): 719 s on 16 vCPUs (AMD EPYC)."]}